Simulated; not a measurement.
{"formula": "AlH3", "space_group": "R-3c", "property": "infrared spectrum", "method": {"name": "r²SCAN, from the harmonic vibrations at Γ and the Born charges", "program": "dft", "known_error": "In our tests of r²SCAN on 200 measured infrared and Raman lines of 41 crystals, half of the frequencies were within 1.6% and nine in ten within 7%, soft ones worst, but no intensity was compared with a measurement."}, "notes": ["By symmetry, the optical modes are A1g + 3Eg, seen in Raman spectra alone; 2A2u + 4Eu, seen in infrared spectra alone; and 2A1u + 2A2g, seen in neither.", "Only a few kinds of bond are examined in naming a mode's motion, so it may also stretch others.", "The lines are at their harmonic, transverse frequencies. Stability away from Γ wasn't calculated. Intensities are areas, averaged over directions and for a mole of the formula as it's written. A relative one has the largest as 100, and is null where symmetry forbids the line. Brackets give the direction of the field that is absorbed. Only the main shares of the kinetic energy are given.", "The remaining notes are on the crystal's structure and ground state.", "The gap in r²SCAN is typically 20 to 30% too narrow, by our tests."], "structure": {"cell": {"a": 4.434, "c": 11.761}, "sites": [["Al", "6b", 0, 0, 0], ["H", "18e", 0.3728, 0, 0.25]], "relaxed_in": "r²SCAN", "starting_structure": "a calculated one from the Materials Project"}, "values": {"infrared_active_lines": 6, "strongest_line_cm-1": 1808, "its_intensity_km_per_mol": 2742, "total_intensity_km_per_mol": 8935, "highest_polar_longitudinal_frequency_cm-1": 1972, "lines": [{"frequency_cm-1": 332, "symmetry": "Eu (⊥ c)", "relative_intensity": 8, "raman_active": false, "kinetic_energy": "Al 93%"}, {"frequency_cm-1": 390, "symmetry": "A1u", "relative_intensity": null, "raman_active": false, "kinetic_energy": "Al 95%"}, {"frequency_cm-1": 527, "symmetry": "Eg", "relative_intensity": null, "raman_active": true, "kinetic_energy": "H 100%"}, {"frequency_cm-1": 603, "symmetry": "A2u (∥ c)", "relative_intensity": 55, "raman_active": false, "kinetic_energy": "H 92%"}, {"frequency_cm-1": 662, "symmetry": "Eu (⊥ c)", "relative_intensity": 33, "raman_active": false, "kinetic_energy": "H 96%"}, {"frequency_cm-1": 777, "symmetry": "A1g", "relative_intensity": null, "raman_active": true, "kinetic_energy": "H 100%"}, {"frequency_cm-1": 886, "symmetry": "Eu (⊥ c)", "relative_intensity": 66, "raman_active": false, "kinetic_energy": "H 89%"}, {"frequency_cm-1": 941, "symmetry": "A2g", "relative_intensity": null, "raman_active": false, "kinetic_energy": "H 100%"}, {"frequency_cm-1": 959, "symmetry": "A1u", "relative_intensity": null, "raman_active": false, "kinetic_energy": "H 95%"}, {"frequency_cm-1": 1075, "symmetry": "Eg", "relative_intensity": null, "raman_active": true, "kinetic_energy": "H 100%"}, {"frequency_cm-1": 1580, "symmetry": "Eg", "relative_intensity": null, "raman_active": true, "kinetic_energy": "H 100%", "motion": "stretches Al–H"}, {"frequency_cm-1": 1774, "symmetry": "A2u (∥ c)", "relative_intensity": 63, "raman_active": false, "kinetic_energy": "H 98%", "motion": "stretches Al–H"}, {"frequency_cm-1": 1808, "symmetry": "Eu (⊥ c)", "relative_intensity": 100, "raman_active": false, "kinetic_energy": "H 98%", "motion": "stretches Al–H"}, {"frequency_cm-1": 2069, "symmetry": "A2g", "relative_intensity": null, "raman_active": false, "kinetic_energy": "H 100%", "motion": "stretches Al–H"}]}, "ground_state": {"method": "r²SCAN", "program": "dft", "energy_above_hull_meV_per_atom": 0, "magnetic_order": "none"}, "notes_on_the_results": {"notes": ["The Born charges, as means over directions and each element's atoms, are 2.68 for Al and −0.89 for H. A line's dipole needn't follow from the mean Born charges, since their principal values run from −1.42 to −0.62 for H."]}, "run_times": {"this_property": ["r²SCAN DFPT Γ-point phonons, permittivity and Born charges with their ground state (8 atoms, 5×5×5 k-mesh, further k-points of its own for the field's response): 18 s on 4 vCPUs (Intel Xeon)."]}}